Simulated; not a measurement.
{"title": "Diffusion of Y through AuAl₂, by Al vacancies", "series": ["Guests in AuAl₂, on the Al site", "Y in intermetallic compounds, on a host atom's site"], "method": "Plane-wave PAW DFT in our DFT code, in a neutral periodic cell of the ideal crystal, of fixed size, at 0 K, with no zero-point energy or spin–orbit coupling. The learned potential PET-MAD-S 1.6 proposed starting structures, and gives none of the values. r²SCAN relaxed them with quicker settings: a 2×2×2 k-mesh, a smearing of 0.2 eV, coarser grids, larger cores for a host's late metals, and plane waves that fade out around 390 eV. r²SCAN's energies are single points at those structures, on a 6×6×6 mesh (interpolated from a coarser one) with that cutoff at 450 eV and a search for lower electronic and magnetic states, and are extrapolated from a smearing of 0.1 eV to none. PBEsol, RPBE and optB86b-vdW gave single points on the coarse mesh, with spin only where r²SCAN has moments and with those structures stretched to each one's own lattice, and take r²SCAN's correction for the mesh.", "search": "The potential found 9 forms and tried 50 paths between them. r²SCAN then made 11 relaxations, screened the saddles that could matter by single points, and made 5 climbing-image elastic bands, from bent starts. No saddle's vibrations were calculated. The search allows one vacancy, within 5.5 Å of the guest, and at most one host atom on a wrong site, so it leaves out clusters of vacancies. This is diffusion through the perfect lattice, while in a real film grain boundaries are often much faster.", "definitions": "The migration barrier is the highest saddle of the lowest path found on which the guest can travel without end, over the defect's lowest form. The pair has to travel as a whole, so the vacancy must also get round the guest, or leave it and come back. A binding energy is positive where the two attract. The activation energies are the highest saddle over the lone guest on its site, with and without the cost of making the vacancy, and hold at low temperature while few guests are paired. But where a vacancy costs less than the binding energy, most guests on these sites are paired in equilibrium, so the one with equilibrium vacancies counts from the pair, and equals the migration barrier. Clusters aren't allowed for. A guest that prefers another sort of site has to pay that difference too. A removed host atom goes to a reservoir at either of two limits. Each is where the host meets that pure element (face-centred cubic Au; face-centred cubic Al) or, if that comes first, where the other element's vacancies cost nothing. Each method has its own limits, which are named as in r²SCAN. These are outer bounds, which ignore antisites, the host's other compounds and any that the guest would form. A relaxation volume is by how much the defect would swell a free crystal, and directions are on the conventional cell's three axes.", "known_errors": "Against measurements, the main method's activation energies with equilibrium vacancies, taken at a pure element's chemical potential or midway between the two and not at these records' narrower limits, were 51% off on average (2.25 eV, and at worst 101% too high, for Mo in MoSi₂) for 10 cases in TiC, ZrC, NbC, NiAl, MoSi₂, TiSi₂, CoSi₂ and TiN, and 9 were too high. That misses our mark for the values. The other functionals erred alike. The cell's size and the search's limits explain a part. The rest, which wasn't tested, is probably that real samples are off stoichiometry, and diffuse by clusters of defects or along boundaries. So diffusion in a real film may be many decades faster. The barrier wasn't checked apart from the other terms. In tests, a final mesh 1.6 times as dense moved 9 barriers by 0.01 eV on average (0.4% of their size, and 0.03 eV at most), and 21 vacancies' formation energies by 0.03 eV on average (1.4% of their size, and 0.13 eV at most). Cells of twice the size moved 14 barriers by 0.09 eV on average (3.0% of their size, and 0.39 eV at most), and 12 vacancies' formation energies by 0.07 eV on average (2.3% of their size, and 0.29 eV at most). VASP in our DFT code's place moved 7 barriers by 0.01 eV on average (0.3% of their size, and 0.02 eV at most), and 4 vacancies' formation energies by 0.01 eV on average (0.3% of their size, and 0.02 eV at most). The search can miss a lower path or form. Of 53 routes that a test searched again, twice as hard and with other potentials, 4 ended with a saddle or a resting form over 0.1 eV lower, and 2 with one that much higher, by up to 23% of the barrier. Binding energies are less sure in proportion. The denser mesh moved 7 of them by 0.03 eV on average (9% of their size, and 0.06 eV at most), and the larger cells moved 10 by 0.04 eV (10%, and 0.14 eV at most).", "doubts": ["Some of these results are doubtful; see the notes after them."], "host": {"name": "AuAl₂", "structure": "fluorite", "space_group": "Fm-3m (225)", "r²SCAN lattice constants, Å": [6.012, 6.012, 6.012], "r²SCAN bulk modulus, GPa": 118, "supercell": "96 sites, at least 12.02 Å from their images", "formation energy, eV per atom": {"r²SCAN": -0.48, "PBEsol": -0.45, "RPBE": -0.42, "optB86b-vdW": -0.44}, "r²SCAN mean Bader charges, e": {"Au": -3.81, "Al": 1.9}, "r²SCAN chemical potentials, in eV from the pure elements'": {"Au-rich": {"Au": 0.0, "Al": -0.73}, "Al-rich": {"Au": -1.45, "Al": 0.0}}}, "values": {"migration barrier, eV": {"r²SCAN": 1.21, "PBEsol": 1.08, "RPBE": 0.97, "optB86b-vdW": 1.04}, "vacancy's formation energy, eV": {"against pure Al": {"r²SCAN": 1.9, "PBEsol": 1.92, "RPBE": 1.49, "optB86b-vdW": 1.74}, "Au-rich": {"r²SCAN": 1.18, "PBEsol": 1.24, "RPBE": 0.86, "optB86b-vdW": 1.08}, "Al-rich": {"r²SCAN": 1.9, "PBEsol": 1.92, "RPBE": 1.49, "optB86b-vdW": 1.74}}, "activation energy with equilibrium vacancies, eV": {"Au-rich": {"r²SCAN": 1.68, "PBEsol": 1.65, "RPBE": 1.23, "optB86b-vdW": 1.48}, "Al-rich": {"r²SCAN": 2.41, "PBEsol": 2.32, "RPBE": 1.86, "optB86b-vdW": 2.14}}, "binding energy of the lowest pair, eV": {"r²SCAN": 0.7, "PBEsol": 0.68, "RPBE": 0.6, "optB86b-vdW": 0.64}, "activation energy at a fixed concentration of vacancies, eV": {"r²SCAN": 0.5, "PBEsol": 0.4, "RPBE": 0.37, "optB86b-vdW": 0.4}, "r²SCAN binding energy of a pair 5.21 Å apart, partly with the quicker settings, eV": 0.31, "the path's highest hop that moves the guest": {"in which": "the guest moves 1.64 Å", "its top over the lowest pair, eV": {"r²SCAN": 0.08, "PBEsol": 0.04, "RPBE": 0.04, "optB86b-vdW": 0.03}}, "directions": "That barrier is for travel in all three dimensions.", "agreement": "r²SCAN, PBEsol, RPBE and optB86b-vdW put the migration barrier from 0.97 to 1.21 eV, a spread of 20% of r²SCAN's value."}, "rates": {"about": "Each is log₁₀ of a rate in s⁻¹, as ν exp(−E/kT) with that functional's energy. ν is 4.9 THz, the frequency in a sine-shaped well of the limiting hop's r²SCAN height, length and mass. That leaves out the entropy and the number of equivalent hops, which can add two or more decades, and an error of 0.1 eV is 0.75 decades at 400 °C.", "one pair's passages over the highest saddle": {"100 °C": {"r²SCAN": -3.6, "PBEsol": -1.9, "RPBE": -0.4, "optB86b-vdW": -1.3}, "400 °C": {"r²SCAN": 3.6, "PBEsol": 4.6, "RPBE": 5.4, "optB86b-vdW": 4.9}, "800 °C": {"r²SCAN": 7.0, "PBEsol": 7.6, "RPBE": 8.1, "optB86b-vdW": 7.8}}}, "the lowest form, in r²SCAN": {"form": "The guest is on a site of Al, 0.68 Å from its centre. Empty site: Al (2.3 Å from the guest).", "guest's nearest atoms' distances, Å": {"Au": [2.72, 2.72, 2.98, 2.98], "Al": [3.18, 3.18, 3.18, 3.18]}, "guest's Bader charge, e": 1.75, "guest's Bader volume, Å³": 16.5, "guest's moment, μB": 0.0, "relaxation volume, Å³": 10.6, "atoms around the guest (x y z from it, Å)": "Au -1.82 -0.87 1.82; Au 1.82 -0.87 -1.82; Au 1.50 2.10 1.50; Au -1.50 2.10 -1.50; Al 0.06 0.70 -3.10; Al 3.10 0.70 -0.06; Al -3.10 0.70 0.06; Al -0.06 0.70 3.10"}, "the highest saddle, in r²SCAN": {"on a hop in which": "an atom of Al moves 2.98 Å", "that atom's nearest atoms' distances, Å": {"Au": [2.46, 2.49, 2.92], "Al": [2.86, 2.86, 2.97, 3.14]}, "guest's nearest atoms' distances, Å": {"Au": [2.73, 2.75, 2.91, 2.93], "Al": [3.15, 3.15, 3.16, 3.18, 3.44, 3.46]}, "guest's Bader charge, e": 1.74, "guest's Bader volume, Å³": 16.1, "guest's moment, μB": 0.0, "relaxation volume, Å³": 14.4, "atoms around the guest (x y z from it, Å)": "Au -1.01 1.80 -1.79; Au -0.96 -1.78 1.86; Au 1.98 -1.52 -1.50; Au 1.98 1.53 1.52; Al 0.56 0.05 -3.10; Al 0.55 3.10 -0.04; Al 0.52 -3.12 0.09; Al 0.58 -0.03 3.13; Al 3.44 0.00 0.01; Al -3.11 -1.34 0.68"}, "path": {"about": "Energies here are r²SCAN's with the quicker settings, over form A, which is the lowest with the final ones. These hops can be repeated without end, and each round advances the guest by 2.13 Å along [1 -1 0] on average.", "forms": {"A": {"energy, eV": 0.0, "form": "The guest is on a site of Al, 0.68 Å from its centre. Empty site: Al (2.3 Å from the guest)."}, "B": {"energy, eV": 0.67, "form": "The guest is on a site of Al, 0.07 Å from its centre. Empty site: Al (4.2 Å from the guest)."}}, "hops": [{"from": "A", "to": "B", "in which": "an atom of Al moves 2.98 Å", "top, eV": 1.19}, {"from": "B", "to": "A", "in which": "an atom of Al moves 2.98 Å", "top, eV": 1.19}, {"from": "A", "to": "A", "in which": "the guest moves 1.64 Å", "top, eV": 0.14}]}, "notes_on_the_results": {"doubts": ["In r²SCAN the guest and a vacancy on the Al sites still attract by 0.31 eV when 5.21 Å apart. If that comes from the cell's size, that site's solution, binding and activation energies are off by up to as much."]}, "run_times": ["r²SCAN relaxation of the perfect supercell, in our DFT code (96 atoms): 43 s on 16 vCPUs (AMD EPYC).", "r²SCAN single points at the full cutoff, on the fine mesh with a search for lower electronic states, and on the coarse mesh, in our DFT code, 6 runs (95 to 96 atoms): 24 to 35 s each on one H100.", "single points in PBEsol, RPBE, optB86b-vdW, in our DFT code, 4 runs (95 to 96 atoms): 9 to 20 s each on one H100.", "relaxations of a reference crystal or molecule in each functional, in our DFT code, 8 runs (1 to 3 atoms): 5 to 14 s each on 8 vCPUs (AMD EPYC, Intel Xeon).", "a search for forms and paths with the learned potential PET-MAD-S 1.6, which only proposes structures (95 atoms): 457 s on 8 vCPUs (Intel Xeon).", "a stretch of the search for the lowest path, which is many r²SCAN relaxations and elastic bands, in our DFT code (95 atoms): 88 s on one H100.", "a search for single sites' forms with the learned potential PET-MAD-S 1.6, which only proposes structures, 2 runs (95 to 96 atoms): 45 to 202 s each on 4 vCPUs (Intel Xeon).", "r²SCAN relaxations of one site, in our DFT code, 2 runs (95 to 96 atoms): 45 to 123 s each on 8 vCPUs (AMD EPYC, AMD EPYC 9755)."]}